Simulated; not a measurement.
{"formula": "Cu3In3SiSe8", "space_group": "P-4", "property": "surface energy and band edges", "of": {"face": "(1 0 2)", "terminations": ["Se, with Cu at 0.10 Å and CuSiSe at 0.21 Å beneath it as cut", "Se, with Cu at 0.13 Å and In2Se3 at 0.34 Å beneath it as cut"]}, "method": {"name": "r²SCAN+rVV10 on a slab, with HSE06 for the band edges that are marked so", "program": "dft", "known_error": "In our tests on ten faces, ionisation energies were on average 0.4 eV off in HSE06 and 0.8 in r²SCAN, and up to 1.1 and 1.7 too low (MgO), and seven faces' affinities 0.3 and 0.4 eV off on average, and up to 0.9 and 1.2; the surface energy is untested."}, "notes": ["The band edges given are the crystal's own.", "Broken Si–Se bonds may be left dangling, and a face that rebonds can have a far lower energy and other band edges.", "The surface stress is rough: in our test on one face of a metal, it went from 0.8 to 1.9 N/m with the mesh and the thickness.", "The cut breaks 3.3 Cu–Se (2.40 to 2.42 Å), 3.3 In–Se (2.60 to 2.61 Å) and 1.1 Si–Se (2.30 Å) bonds per nm², for the two new faces together.", "The slab's two sides differ, so its energy and stress are their means, and any pair of numbers is in the order of the terminations.", "The slab is bare and stoichiometric. A learned potential (PET-OMat) chose its cut and starting positions, from which r²SCAN+rVV10 relaxed it, with its middle held. A reconstruction may have been missed.", "The remaining notes are on the crystal's structure and ground state.", "r²SCAN+rVV10 puts Cu's and Ag's filled d levels too high, so such a compound's gap is typically 0.6 to 1.1 eV too narrow, and can close."], "caution": "Some of these results are doubtful; see the notes after them.", "structure": {"cell": {"a": 5.76, "c": 10.985}, "sites": [["Cu", "1a", 0, 0, 0], ["Cu", "2g", 0, 0.5, 0.2668], ["In", "1c", 0.5, 0.5, 0], ["In", "2g", 0, 0.5, 0.7353], ["Si", "1b", 0, 0, 0.5], ["Se", "4h", 0.2211, 0.2524, 0.1327], ["Se", "4h", 0.2316, 0.7394, 0.3986]], "relaxed_in": "r²SCAN+rVV10", "starting_structure": "a calculated one from the Materials Project", "slab": {"atoms": 75, "thickness_A": 19.9, "surface_cell": {"a": 5.76, "b": 15.92, "gamma": 90.0}}}, "values": {"mean_surface_energy_J_per_m2": 0.64, "ionisation_energy_eV": [5.42, 5.47], "electron_affinity_eV": [4.74, 4.79], "ionisation_energy_hse06_eV": [5.85, 6.11], "electron_affinity_hse06_eV": [4.42, 4.68], "work_function_eV": [5.05, 5.11], "mean_tensile_surface_stress_averaged_over_directions_N_per_m": 0.4, "outer_atoms_move_out_from_slab_middle_A": [{"Se": -0.21}, {"Se": 0.03}]}, "ground_state": {"method": "r²SCAN+rVV10", "program": "dft", "energy_above_hull_meV_per_atom": 6, "magnetic_order": "none"}, "notes_on_the_results": {"notes": ["Relaxing forms new Cu–Si bonds of 2.46 Å.", "It moves Si atoms by up to 1.2 Å, so the values are of a face that has rearranged, and may no longer end as it was cut.", "The slab has next to no gap, because its faces have states of their own or charge passes between them. Moments or a larger reconstruction could open a gap and lower the energy.", "HSE06 was run on a mesh that is coarse for a slab with no gap, so its band edges are less sure.", "Another cut of this face gives 0.66 J/m², as the mean of its two sides."]}, "run_times": {"this_property": ["The learned potential PET-OMat, first guess at the structure, which DFT may not use (15 atoms): 12 s on 4 vCPUs (AMD EPYC).", "The learned potential PET-OMat, screening and relaxations of candidate slabs, 4 runs (at most 128 atoms): from 2.0 min (1 face) to 11 min (13 faces) on 16 vCPUs, summing to 20 min.", "r²SCAN+rVV10 single point, 28 runs: from 27 s (45 atoms, 4 k-points, cell with vacuum) to 22 min (120 atoms, 25 k-points, cell with vacuum) on 16 vCPUs, summing to 2.0 h.", "r²SCAN+rVV10 single point, 3 runs (15 atoms): from 71 s (108 k-points) to 87 s (90 k-points) on 4 vCPUs (Intel Xeon), summing to 4.1 min.", "r²SCAN+rVV10 relaxation in a fixed cell, 10 runs (cell with vacuum): from 83 s (45 atoms, 8 k-points, 5 steps) to 9.8 min (75 atoms, 21 k-points, 6 steps) on 16 vCPUs, summing to 52 min.", "r²SCAN+rVV10 single point with band energies, 4 runs (cell with vacuum): from 3.9 min (90 atoms, 10 k-points, bands at 13 k-points) to 14 min (75 atoms, 40 k-points, bands at 22 k-points) on 16 vCPUs, summing to 39 min.", "r²SCAN+rVV10 single point with band energies (15 atoms, 75 k-points, bands at 1 k-point): 32 s on 4 vCPUs (Intel Xeon).", "HSE06 single point, 5 runs: from 72 s (15 atoms, 75 k-points) to 19 min (45 atoms, 8 k-points, cell with vacuum) on 16 vCPUs, summing to 40 min.", "Together these used 72 vCPU-hours.", "These runs were for 6 cuts of its faces together."]}}